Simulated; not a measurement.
{"material": "amorphous Sc₀.₈Ba₀.₂O₁.₄ on InSb", "family": "amorphous insulators on silicon, germanium and other cubic channels", "design": {"channel": "InSb", "host": "Sc", "guest": "Ba", "share": 0.2, "nitrogen": 0}, "what": "one cell of amorphous Sc₀.₈Ba₀.₂O₁.₄", "formula": "Ba9Sc36O63", "method": "Quenched from the melt with the learned potential PET-MAD, which also gave the vibrations, and relaxed with its cell in r²SCAN (our DFT code). The gap with vibrations is from one snapshot, so its difference from the gap at rest is noisy. A gap is at Γ. It passes over one filled level for every 20 anions, and up to as many empty ones that are spread over fewer than ten atoms. Our DFT code is version 0.2.0, and VASP is version 6.6.1, in our patched build r10. PET-MAD gives forces in two ways, as the gradient of its energy and by a quicker direct prediction, which needn't agree with it. This cell was quenched with the gradient, and the glasses in the method's own check against measurements with the direct forces. The optical permittivity is from r²SCAN in VASP.", "check_against_measurements": {"summary": "This method failed its check, against internal photoemission from one group on 12 channels and photoemission from seven groups on silicon. Between channels, a change in the insulator's conduction edge over the channel's valence edge was 0.68 eV off (root mean square), where 0.5 was allowed and predicting no change gives 0.70. A change of insulator was 0.69 eV off for electrons, against 0.64, and 0.87 for holes, against 0.92. Without silica, both were about twice as far off as predicting no change. Against internal photoemission, the conduction edges of insulators other than silica lay 0.5 eV too low on silicon, on average, and 0.5 eV too high on germanium. Barriers for holes were 0.7 eV too high on average, and Al₂O₃'s and HfO₂'s on silicon 0.9 to 2.3 eV too high. Nine of the alloy channels weren't compared, SiGe among them. The channel's gap, which the barrier for electrons subtracts, is unchecked, as are the density, the permittivity and the bonds.", "properties": {}}, "caveats": ["By our own rule, a cell is partly crystallised if its cations' strongest Bragg peak is over half a perfect crystal's. Glassy ones have 0.15 to 0.4 of it, and some lie between.", "The hybrid's gaps of these glasses can miss those of real films by about 2 eV either way. Silica's is 9.9 eV against a measured 8.9 (Afanas'ev and Stesmans, 2000)."], "quench_ps": 13.8, "partly_crystallised": false, "density_g_cm3": 3.981, "optical_permittivity_zz": 3.726, "gap_ev": {"r2scan": 3.935, "hse06": 4.947, "dielectric_dependent_pbe0": 5.857, "dielectric_dependent_pbe0_with_vibrations": 5.521}, "cations": {"Ba": {"anions_around": 5.889, "median_bond_angstrom": 2.729}, "Sc": {"anions_around": 5.556, "median_bond_angstrom": 2.089}}, "largest_force_left_ev_angstrom": 0.037, "structure_from_learned_potential": {"lattice_angstrom": [[11.742, 0.0, 0.0], [0.0, 11.742, 0.0], [0.0, 0.0, 11.742]], "sites_fractional": [["Ba", 0.7873, 0.4816, 0.2216], ["O", 0.0322, 0.6642, 0.042], ["O", 0.1015, 0.5974, 0.294], ["Ba", 0.6874, 0.8261, 0.2746], ["Sc", 0.5469, 0.3592, 0.0879], ["O", 0.9015, 0.4711, 0.709], ["O", 0.4129, 0.1653, 0.3715], ["Sc", 0.3794, 0.4275, 0.5759], ["O", 0.8699, 0.7877, 0.736], ["O", 0.2297, 0.3869, 0.422], ["O", 0.1855, 0.3495, 0.1187], ["O", 0.7198, 0.4145, 0.5101], ["O", 0.6001, 0.6124, 0.3222], ["O", 0.5238, 0.1585, 0.8293], ["Sc", 0.5169, 0.0925, 0.0027], ["Ba", 0.3937, 0.9561, 0.2337], ["Sc", 0.512, 0.6807, 0.7148], ["O", 0.5125, 0.4042, 0.7059], ["Ba", 0.4074, 0.7794, 0.9745], ["Sc", 0.7015, 0.1453, 0.8081], ["O", 0.8163, 0.7786, 0.1094], ["Ba", 0.0477, 0.0106, 0.4307], ["Sc", 0.0886, 0.5013, 0.1177], ["Sc", 0.5226, 0.9476, 0.7374], ["O", 0.3291, 0.599, 0.8863], ["O", 0.2023, 0.8364, 0.8824], ["O", 0.3336, 0.0448, 0.0233], ["Sc", 0.3973, 0.1361, 0.5503], ["O", 0.712, 0.3346, 0.8049], ["O", 0.4513, 0.4966, 0.1287], ["O", 0.7965, 0.0398, 0.9026], ["O", 0.6973, 0.451, 0.0078], ["Sc", 0.9303, 0.2903, 0.6727], ["Sc", 0.5604, 0.2587, 0.3776], ["O", 0.0001, 0.943, 0.998], ["Sc", 0.4558, 0.6327, 0.2335], ["O", 0.6726, 0.0215, 0.6955], ["O", 0.3276, 0.7292, 0.3139], ["O", 0.2487, 0.5134, 0.6284], ["Sc", 0.8535, 0.516, 0.5448], ["Ba", 0.7192, 0.8382, 0.9212], ["O", 0.6093, 0.629, 0.8449], ["Ba", 0.8781, 0.593, 0.8814], ["Sc", 0.0857, 0.3208, 0.9156], ["Sc", 0.6506, 0.3223, 0.631], ["Sc", 0.0377, 0.2539, 0.1726], ["O", 0.9227, 0.2271, 0.8649], ["Sc", 0.6002, 0.5457, 0.4744], ["O", 0.9508, 0.3922, 0.0294], ["O", 0.7044, 0.9179, 0.4807], ["Sc", 0.9837, 0.7003, 0.3891], ["Sc", 0.1678, 0.6543, 0.9109], ["Sc", 0.255, 0.9134, 0.7332], ["O", 0.7232, 0.6371, 0.5634], ["Sc", 0.9756, 0.8108, 0.1082], ["O", 0.1321, 0.1573, 0.2752], ["O", 0.4375, 0.2285, 0.097], ["O", 0.0713, 0.6377, 0.77], ["O", 0.4669, 0.5978, 0.5694], ["O", 0.9898, 0.3911, 0.5315], ["O", 0.2438, 0.6053, 0.1003], ["O", 0.6367, 0.3137, 0.2305], ["O", 0.9238, 0.8123, 0.5088], ["O", 0.0948, 0.3272, 0.7401], ["O", 0.6678, 0.2147, 0.0149], ["O", 0.4701, 0.3958, 0.9305], ["O", 0.876, 0.5771, 0.3838], ["O", 0.1382, 0.483, 0.942], ["O", 0.3945, 0.8016, 0.7372], ["O", 0.4973, 0.4005, 0.4508], ["Sc", 0.7992, 0.3205, 0.9642], ["O", 0.5348, 0.945, 0.9068], ["Sc", 0.6029, 0.4641, 0.8573], ["Sc", 0.1703, 0.1844, 0.6683], ["Sc", 0.4153, 0.2856, 0.8074], ["O", 0.1387, 0.8601, 0.6227], ["O", 0.8764, 0.1716, 0.1388], ["Sc", 0.0127, 0.7471, 0.6464], ["Sc", 0.1768, 0.9687, 0.9897], ["O", 0.7803, 0.2019, 0.6396], ["O", 0.5075, 0.774, 0.1653], ["O", 0.0972, 0.1602, 0.0205], ["O", 0.3859, 0.0043, 0.6469], ["O", 0.6147, 0.809, 0.6952], ["O", 0.2259, 0.1314, 0.5043], ["O", 0.1739, 0.0578, 0.7845], ["Sc", 0.9284, 0.0978, 0.9947], ["Sc", 0.3214, 0.4761, 0.9987], ["O", 0.0321, 0.8185, 0.2719], ["O", 0.0021, 0.3956, 0.2552], ["Sc", 0.275, 0.2098, 0.0533], ["O", 0.2134, 0.8673, 0.1208], ["Sc", 0.6999, 0.0784, 0.5279], ["O", 0.0131, 0.1471, 0.6129], ["Sc", 0.2508, 0.2327, 0.3675], ["Sc", 0.076, 0.4561, 0.3968], ["Sc", 0.0892, 0.4925, 0.67], ["Ba", 0.281, 0.7019, 0.5257], ["O", 0.6946, 0.1389, 0.3622], ["O", 0.2714, 0.2911, 0.9063], ["O", 0.3373, 0.2647, 0.6503], ["O", 0.5962, 0.0298, 0.1464], ["Ba", 0.958, 0.995, 0.7515], ["Sc", 0.7551, 0.8008, 0.5957], ["O", 0.5652, 0.1917, 0.5484], ["Sc", 0.7052, 0.155, 0.1871], ["Sc", 0.1932, 0.7227, 0.2134], ["O", 0.0486, 0.6155, 0.5353]]}, "structure_after_r2scan": {"lattice_angstrom": [[11.659, -0.011, -0.129], [-0.011, 12.016, -0.061], [-0.129, -0.061, 11.501]], "sites_fractional": [["Ba", 0.7978, 0.4604, 0.241], ["O", 0.0425, 0.6674, 0.0693], ["O", 0.1166, 0.6063, 0.3346], ["Ba", 0.6984, 0.7907, 0.2814], ["Sc", 0.5534, 0.3605, 0.0816], ["O", 0.8996, 0.4794, 0.7225], ["O", 0.4038, 0.1507, 0.3617], ["Sc", 0.3697, 0.4222, 0.5617], ["O", 0.8739, 0.791, 0.7492], ["O", 0.257, 0.3733, 0.4171], ["O", 0.1946, 0.3509, 0.1264], ["O", 0.7289, 0.4234, 0.5113], ["O", 0.5896, 0.6002, 0.3142], ["O", 0.5224, 0.1656, 0.8295], ["Sc", 0.5017, 0.0901, 0.9935], ["Ba", 0.4012, 0.9402, 0.2248], ["Sc", 0.5442, 0.683, 0.6809], ["O", 0.5057, 0.3998, 0.6995], ["Ba", 0.4386, 0.7489, 0.9434], ["Sc", 0.6999, 0.1566, 0.8047], ["O", 0.8279, 0.7865, 0.1041], ["Ba", 0.0457, 0.0062, 0.427], ["Sc", 0.0958, 0.4957, 0.1325], ["Sc", 0.526, 0.9443, 0.7253], ["O", 0.3161, 0.5862, 0.8916], ["O", 0.2228, 0.829, 0.8792], ["O", 0.3261, 0.0472, 0.0312], ["Sc", 0.3914, 0.1349, 0.5482], ["O", 0.7088, 0.3392, 0.7938], ["O", 0.4516, 0.4871, 0.1289], ["O", 0.7983, 0.0506, 0.8991], ["O", 0.6987, 0.4593, 0.0041], ["Sc", 0.9239, 0.2955, 0.6695], ["Sc", 0.5519, 0.2415, 0.3652], ["O", 0.0047, 0.9515, 0.9926], ["Sc", 0.4454, 0.6307, 0.222], ["O", 0.6717, 0.0295, 0.6942], ["O", 0.3342, 0.7404, 0.3116], ["O", 0.2183, 0.504, 0.5886], ["Sc", 0.8543, 0.5291, 0.5548], ["Ba", 0.7178, 0.8644, 0.9318], ["O", 0.5994, 0.6269, 0.8319], ["Ba", 0.8737, 0.6115, 0.9012], ["Sc", 0.0809, 0.3245, 0.9188], ["Sc", 0.6388, 0.3231, 0.6129], ["Sc", 0.0337, 0.2602, 0.1779], ["O", 0.9194, 0.2366, 0.8609], ["Sc", 0.5961, 0.5347, 0.466], ["O", 0.9505, 0.3858, 0.0497], ["O", 0.7037, 0.9152, 0.4812], ["Sc", 0.9815, 0.7028, 0.4023], ["Sc", 0.1706, 0.6565, 0.9314], ["Sc", 0.2643, 0.9107, 0.7283], ["O", 0.6962, 0.6452, 0.574], ["Sc", 0.9888, 0.8229, 0.1136], ["O", 0.1258, 0.1504, 0.2675], ["O", 0.4392, 0.2328, 0.0826], ["O", 0.0725, 0.6429, 0.7871], ["O", 0.4574, 0.5821, 0.5551], ["O", 0.9858, 0.403, 0.5359], ["O", 0.2521, 0.5974, 0.1199], ["O", 0.6373, 0.307, 0.2288], ["O", 0.9259, 0.821, 0.5209], ["O", 0.0925, 0.3309, 0.741], ["O", 0.6826, 0.2261, 0.0093], ["O", 0.4699, 0.4008, 0.9256], ["O", 0.848, 0.6092, 0.3858], ["O", 0.1269, 0.4848, 0.9536], ["O", 0.4085, 0.7939, 0.7043], ["O", 0.5116, 0.38, 0.4605], ["Sc", 0.8002, 0.3333, 0.9554], ["O", 0.5143, 0.9467, 0.8954], ["Sc", 0.5995, 0.4654, 0.8457], ["Sc", 0.1666, 0.1847, 0.6721], ["Sc", 0.4129, 0.2888, 0.8065], ["O", 0.1446, 0.8573, 0.6201], ["O", 0.8831, 0.1631, 0.1511], ["Sc", 0.0173, 0.753, 0.6639], ["Sc", 0.1828, 0.9584, 0.9824], ["O", 0.7743, 0.2068, 0.6296], ["O", 0.5126, 0.7631, 0.1526], ["O", 0.0915, 0.1771, 0.0197], ["O", 0.3853, 0.0037, 0.6399], ["O", 0.6353, 0.8181, 0.7106], ["O", 0.218, 0.1308, 0.5035], ["O", 0.1751, 0.051, 0.783], ["Sc", 0.9315, 0.105, 0.9962], ["Sc", 0.3188, 0.465, 0.0054], ["O", 0.0341, 0.8182, 0.2851], ["O", 0.0241, 0.4019, 0.2749], ["Sc", 0.2711, 0.21, 0.0552], ["O", 0.1956, 0.8586, 0.1189], ["Sc", 0.6979, 0.0776, 0.5245], ["O", 0.008, 0.1547, 0.6124], ["Sc", 0.247, 0.2205, 0.3606], ["Sc", 0.1088, 0.46, 0.4276], ["Sc", 0.0797, 0.4976, 0.6896], ["Ba", 0.2809, 0.701, 0.5231], ["O", 0.6874, 0.1324, 0.3552], ["O", 0.2669, 0.2946, 0.9069], ["O", 0.3311, 0.2642, 0.6478], ["O", 0.5993, 0.0319, 0.1257], ["Ba", 0.9518, 0.0009, 0.7455], ["Sc", 0.7618, 0.8045, 0.5979], ["O", 0.5599, 0.1815, 0.5404], ["Sc", 0.7079, 0.1524, 0.1779], ["Sc", 0.1891, 0.7207, 0.2216], ["O", 0.0195, 0.6188, 0.5575]]}, "run_times": ["r²SCAN and HSE06 on the channel's crystal in our DFT code (8 atoms): 59 s on 16 vCPUs (AMD EPYC).", "melt and quench of the insulator on the channel with PET-MAD, 10 runs (280 atoms): 749 to 1,735 s each on 16 vCPUs (AMD EPYC, Intel Xeon).", "r²SCAN relaxation of the stack in our DFT code, 10 runs (280 atoms): 552 to 1,532 s each on 16 vCPUs (AMD EPYC, Intel Xeon).", "melt, quench and vibrations of the glass with PET-MAD, on its energy's gradient, 6 runs (108 atoms): 1,756 to 2,033 s each on 4 vCPUs (Intel Xeon).", "r²SCAN relaxation of the glass in our DFT code, 6 runs (108 atoms): 149 to 285 s each on 16 vCPUs (AMD EPYC, Intel Xeon).", "levels of the glass in our DFT code, once with HSE06 and twice with dielectric-dependent PBE0, 6 runs (108 atoms): 293 to 520 s each on 16 vCPUs (AMD EPYC, Intel Xeon)."]}